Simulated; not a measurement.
{"formula": "Li3LuP2", "space_group": "P-3m1", "property": "spin–orbit splittings at the band edges", "method": {"name": "r²SCAN with spin–orbit coupling", "program": "dft", "known_error": "In our tests on 11 semiconductors with no atom heavier than tellurium, r²SCAN's split-off energies were typically 5% under the measured ones (in Carrier and Wei, arXiv:cond-mat/0403409), while its gaps are usually too narrow, and its spin splittings have had only one test against measurement (Sakano et al., arXiv:1205.3005)."}, "notes": ["The bands, and so the gap, were made self-consistent with spin–orbit coupling, with no atom moved.", "The crystal has an inversion, which with time reversal keeps every level twofold, so no band's spins are split."], "values": {"r²SCAN_gap_without_the_coupling_eV": 0.52, "r²SCAN_gap_with_the_coupling_eV": 0.52, "valence_top_at": "Γ", "conduction_bottom_at": "L", "valence_spin_splitting_meV": 0, "valence_spin_splitting_coefficient_α_eV_Å": 0, "conduction_spin_splitting_meV": 0, "conduction_spin_splitting_coefficient_α_eV_Å": 0}, "structure": {"cell": {"a": 4.055, "c": 6.5}, "sites": [["Li", "1a", 0, 0, 0], ["Li", "2d", "1/3", "2/3", 0.1493], ["Lu", "1b", 0, 0, 0.5], ["P", "2d", "1/3", "2/3", 0.7473]], "relaxed_in": "r²SCAN", "starting_structure": "a calculated one, made by putting other elements into a structure from the Materials Project or the Crystallography Open Database and relaxing it with the learned potential PET-OMat"}, "ground_state": {"method": "r²SCAN", "program": "dft", "energy_above_hull_meV_per_atom": 7, "magnetic_order": "none"}, "notes_on_the_results": {"notes": ["Without the coupling, neither edge is a threefold level that lies clear of the other bands, so no split-off energy is given.", "The remaining notes are on the crystal's structure and ground state.", "At its size, the gap in r²SCAN is typically 20 to 40% too narrow, by our tests, and can be under half the real one."]}, "run_times": {"this_property": ["r²SCAN+SOC single point with band energies (6 atoms, 196 k-points, with a search for the band edges over many further k-points): 7 s on 16 vCPUs (Intel Xeon)."]}}